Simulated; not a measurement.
{"conductor": "W (bcc)", "boundary": "Σ9 (110)/(-7-78)[1-10] asymmetric tilt boundary", "disorientation_deg": 38.9, "series": ["The resistance of grain boundaries in W (bcc): the misorientation of the (114) twin, on other planes through [1-10]", "The resistance of the Σ9 (110)/(-7-78)[1-10] asymmetric tilt boundary in cubic conductors"], "method": "Landauer transmission at zero bias between two semi-infinite perfect crystals, from plane-wave PAW DFT in our DFT code, in r²SCAN, PBEsol, LAK (the meta-GGA of Lebeda, Aschebrock and Kümmel) and PBEsol+SOC (with spin–orbit coupling), all on one structure. The junction's potential comes from a slab of 415 atoms, with about 15 Å or more of each crystal, k-points that span 38 Å or more, a Gaussian smearing of 0.1 eV and no search for lower electronic states. Each crystal's potential comes from a bulk run of its own. The plane waves fade out smoothly around 330 eV in r²SCAN, 330 eV in PBEsol, 570 eV in LAK and 330 eV in PBEsol+SOC. The conductance per area, G, is averaged over the electrons' energies at 300 K, with the atoms at rest, and is summed over 414 inequivalent k-points in r²SCAN, which the program refined. With G₁ and G₂ the perfect crystals' ballistic conductances, the specific resistance is 1/G − (1/G₁ + 1/G₂)/2, a formula that takes the arriving electrons' directions to be randomised. 1 fΩ m² is 10⁻¹⁵ Ω m². In r²SCAN, PBEsol, LAK and PBEsol+SOC we left out the program's second self-consistent run, at 300 K and on refined k-points.", "structure_found_by": "The clean boundary is flat, ordered and at 0 K. 2,222 trials on interatomic potentials, ranked by the learned potential PET-MAD, proposed its forms. r²SCAN relaxed the best in a periodic bicrystal, whose boundaries are about 15 Å apart, and this is the lowest that ended soundly, or the simplest that ties with it. It was then set between two perfect crystals at r²SCAN's lattice, which were held at the offset of that bicrystal's grains, and r²SCAN relaxed the 21 Å between them again, in a slab with about 7 Å or more of each.", "tests": "On 15 ordered grain boundaries in 11 conductors, 25 Å of each crystal in the slab changed the resistance by at most 0.5%. Relaxing a region about 10 Å thicker around each of those boundaries changed its resistance by at most 2%. As a second code, SIESTA with TBtrans repeated 200 of our smaller ordered boundaries in PBEsol, on the same structures and by the same formula. Of those, 95 had a guest, and 183 were drawn at random. It gave no result on 2 more. Our DFT code's whole resistance differed from SIESTA's by a median 1.3%, and by at most 20%.", "lab_check": "This method missed its lab check. As a share of what measured polycrystals show for each boundary crossed, which is itself uncertain by up to twofold, the median resistance of clean coincidence boundaries was about 90% in Al, 20% in Cu and 20% in Ni. Against less certain measurements it was about 50% in Au and 80% in Mo. Aluminium's coherent twin resisted 9 times as much as in its one measurement, in each of two programs. Earlier studies by this method missed too, as real boundaries in bulk metals resisted more than the calculated ones.", "doubts": ["Some of these results are doubtful; see the notes after them."], "results": {"r²SCAN": {"specific_resistance_fOhm_m2": 1.74, "conductance_per_fOhm_m2": 0.3384, "perfect_crystal's_ballistic_conductance_per_fOhm_m2": {"lower grain": 0.802, "upper grain": 0.845}, "percent_of_channels_reflected": {"lower grain": 57.8, "upper grain": 60.0}, "percent_that_must_reflect_for_want_of_a_channel_at_the_same_wavevector_of_this_cell": {"lower grain": 5.0, "upper grain": 10.0}, "program's_estimate_of_the_k_sum's_error_in_the_conductance_percent": 0.6}, "PBEsol": {"specific_resistance_fOhm_m2": 1.58, "conductance_per_fOhm_m2": 0.3724, "perfect_crystal's_ballistic_conductance_per_fOhm_m2": {"lower grain": 0.882, "upper grain": 0.933}, "percent_of_channels_reflected": {"lower grain": 57.8, "upper grain": 60.1}, "percent_that_must_reflect_for_want_of_a_channel_at_the_same_wavevector_of_this_cell": {"lower grain": 4.0, "upper grain": 9.0}, "program's_estimate_of_the_k_sum's_error_in_the_conductance_percent": 0.6}, "LAK": {"specific_resistance_fOhm_m2": 2.09, "conductance_per_fOhm_m2": 0.2873, "perfect_crystal's_ballistic_conductance_per_fOhm_m2": {"lower grain": 0.698, "upper grain": 0.738}, "percent_of_channels_reflected": {"lower grain": 58.8, "upper grain": 61.1}, "percent_that_must_reflect_for_want_of_a_channel_at_the_same_wavevector_of_this_cell": {"lower grain": 5.0, "upper grain": 10.0}, "program's_estimate_of_the_k_sum's_error_in_the_conductance_percent": 0.6}, "PBEsol+SOC": {"specific_resistance_fOhm_m2": 1.81, "conductance_per_fOhm_m2": 0.3216, "perfect_crystal's_ballistic_conductance_per_fOhm_m2": {"lower grain": 0.749, "upper grain": 0.792}, "percent_of_channels_reflected": {"lower grain": 57.0, "upper grain": 59.4}, "percent_that_must_reflect_for_want_of_a_channel_at_the_same_wavevector_of_this_cell": {"lower grain": 4.0, "upper grain": 10.0}, "program's_estimate_of_the_k_sum's_error_in_the_conductance_percent": 0.7}}, "range_across_methods_as_percent_of_their_mean": 27.9, "resistivity_that_one_such_boundary_across_a_line_every_10_nm_would_add_uOhm_cm": {"r²SCAN": 17.4, "PBEsol": 15.8, "LAK": 20.9, "PBEsol+SOC": 18.1}, "copper_calculated_likewise": {"boundary": "Σ5 (210)[001] symmetric tilt boundary", "specific_resistance_fOhm_m2": {"r²SCAN": 0.142, "PBEsol": 0.14, "LAK": 0.146}, "this_boundary's_over_that": {"r²SCAN": 12, "PBEsol": 11, "LAK": 14}}, "the_boundary": {"about": "In r²SCAN, for the clean boundary in the periodic bicrystal. A bond joins atoms within 3.83 Å. An atom is disturbed if its neighbours lie, as a root mean square, over a tenth of the shortest bond from their places in either grain.", "lattice_constants_A": [3.169, 3.169, 3.169], "energy_J_m2": 2.96, "excess_volume_A3_per_A2": 0.31, "repeat's_area_A2": 127.8, "the_boundary's_plane_is": "no mirror or glide plane", "disturbed_atoms_per_nm2": 36.8, "net_bonds_missing_per_nm2": 13.3, "shortest_distances_A": {"bicrystal": {"W–W": 2.5}, "bulk": {"W–W": 2.74}}}, "its_electrons": {"method": "r²SCAN", "percent_reflected_at_0.15_eV_below_the_Fermi_level_at_it_and_0.15_eV_above": [58, 59, 62], "least_and_most_Bader_charge_e": {"between_the_crystals": {"W": [-0.19, 0.2]}, "in_the_lower_crystal": {"W": 0.01}}}, "structure": {"repeat_in_the_plane_A": [[8.9633, 0.0, 0.0], [2.2408, 14.2604, 0.0]], "lower_crystal": {"fills_the_heights_below_A": 4.88, "vectors_A": [[-2.2408, -1.5845, 0.0], [2.2408, -1.5845, 0.0], [0.0, 1.5845, 2.2408]], "atoms_A": [["W", 2.241, 11.091, 8.242]]}, "atoms_between_A": [["W", 2.24, 9.505, 5.996], ["W", 4.48, 7.918, 5.999], ["W", 6.723, 6.334, 5.999], ["W", 8.964, 4.753, 6.007], ["W", 2.241, 3.168, 6.002], ["W", 4.481, 1.586, 6.003], ["W", 6.723, -0.001, 5.998], ["W", 2.242, 12.678, 5.997], ["W", 4.482, 11.089, 5.997], ["W", 6.723, 9.505, 5.997], ["W", 8.964, 7.919, 5.999], ["W", 2.241, 6.333, 6.003], ["W", 4.481, 4.753, 6.007], ["W", 6.722, 3.167, 6.001], ["W", 8.964, 1.586, 6.003], ["W", 2.241, 0.002, 6.0], ["W", 6.721, 12.678, 5.997], ["W", 8.963, 11.089, 5.997], ["W", 8.965, 9.504, 8.232], ["W", 4.481, 9.504, 8.232], ["W", 8.963, 12.681, 8.24], ["W", 6.722, 11.088, 8.236], ["W", 2.241, 11.087, 8.236], ["W", 4.482, 12.683, 8.244], ["W", 8.962, 6.329, 8.244], ["W", 6.722, 7.921, 8.243], ["W", 0.002, 0.002, 8.235], ["W", 4.48, 0.002, 8.235], ["W", 4.483, 6.328, 8.244], ["W", 2.241, 7.917, 8.25], ["W", 6.722, 1.585, 8.248], ["W", 8.966, 3.173, 8.245], ["W", 4.48, 3.173, 8.246], ["W", 2.241, 1.588, 8.257], ["W", 6.723, 4.754, 8.25], ["W", 2.241, 4.746, 8.256], ["W", 4.482, 11.094, 10.452], ["W", 8.964, 11.097, 10.455], ["W", 6.723, 9.498, 10.467], ["W", 2.242, 12.665, 10.464], ["W", 6.721, 12.665, 10.464], ["W", 2.241, 9.499, 10.47], ["W", 8.962, 7.905, 10.473], ["W", 4.478, 1.589, 10.464], ["W", 8.967, 1.589, 10.464], ["W", 4.483, 7.905, 10.474], ["W", 6.722, 3.163, 10.477], ["W", 6.723, -0.004, 10.485], ["W", 6.723, 6.337, 10.485], ["W", 2.241, 6.334, 10.486], ["W", 4.475, 4.764, 10.494], ["W", 8.97, 4.763, 10.494], ["W", 2.241, 0.011, 10.498], ["W", 2.241, 3.158, 10.517], ["W", 0.014, 0.043, 12.586], ["W", 4.468, 0.042, 12.586], ["W", 8.966, 9.546, 12.607], ["W", 4.48, 9.55, 12.607], ["W", 6.723, 4.8, 12.671], ["W", 2.241, 11.063, 12.688], ["W", 6.723, 11.062, 12.686], ["W", 8.907, 3.125, 12.695], ["W", 4.538, 3.125, 12.694], ["W", 2.242, 7.917, 12.736], ["W", 2.241, 4.751, 12.745], ["W", 6.721, 7.936, 12.756], ["W", 4.481, 12.666, 12.77], ["W", 8.963, 12.651, 12.782], ["W", 4.461, 6.284, 12.782], ["W", 8.984, 6.283, 12.78], ["W", 6.722, 1.581, 12.786], ["W", 2.241, 1.658, 12.957], ["W", 2.234, 12.883, 14.639], ["W", 6.728, 12.879, 14.64], ["W", 4.467, 8.091, 14.671], ["W", 8.979, 8.085, 14.669], ["W", 6.722, 3.552, 14.868], ["W", 3.587, 3.783, 15.013], ["W", 0.897, 3.783, 15.013], ["W", 4.549, 1.317, 15.022], ["W", 8.894, 1.318, 15.023], ["W", 4.48, 10.815, 15.15], ["W", 8.963, 10.795, 15.156], ["W", 2.241, 6.611, 15.261], ["W", 6.722, 6.77, 15.293], ["W", 4.48, 13.453, 15.886], ["W", 8.963, 13.385, 15.955], ["W", 6.721, 9.518, 16.057], ["W", 2.242, 9.499, 16.062], ["W", 8.9, 5.691, 16.447], ["W", 4.544, 5.693, 16.447], ["W", 2.242, 1.745, 16.517], ["W", 6.722, 1.691, 16.629], ["W", 2.24, 12.016, 17.041], ["W", 6.723, 12.022, 17.045], ["W", 4.481, 8.263, 17.215], ["W", 8.962, 8.261, 17.215], ["W", 2.24, 4.398, 17.377], ["W", 6.722, 4.387, 17.412], ["W", 4.471, 0.438, 17.647], ["W", 8.973, 0.437, 17.648], ["W", 4.481, 10.873, 17.91], ["W", 8.964, 10.861, 17.922], ["W", 2.241, 7.017, 18.132], ["W", 6.722, 7.03, 18.152], ["W", 8.971, 3.108, 18.276], ["W", 4.473, 3.109, 18.278], ["W", 4.481, 13.522, 18.653], ["W", 8.963, 13.515, 18.675], ["W", 2.241, 9.623, 18.901], ["W", 6.722, 9.627, 18.901], ["W", 4.479, 5.752, 19.147], ["W", 8.965, 5.752, 19.147], ["W", 2.24, 1.904, 19.344], ["W", 6.722, 1.893, 19.382], ["W", 2.242, 12.267, 19.681], ["W", 6.72, 12.27, 19.682], ["W", 4.481, 8.404, 19.894], ["W", 8.963, 8.4, 19.897], ["W", 2.24, 4.53, 20.108], ["W", 6.722, 4.529, 20.111], ["W", 4.477, 0.668, 20.369], ["W", 8.967, 0.668, 20.369], ["W", 4.481, 11.041, 20.654], ["W", 8.962, 11.04, 20.656], ["W", 2.24, 7.166, 20.887], ["W", 6.722, 7.165, 20.891], ["W", 4.478, 3.295, 21.095], ["W", 8.965, 3.294, 21.095], ["W", 4.48, 13.691, 21.38], ["W", 8.964, 13.688, 21.387], ["W", 2.24, 9.804, 21.639], ["W", 6.722, 9.806, 21.64], ["W", 4.482, 5.93, 21.868], ["W", 8.962, 5.93, 21.869], ["W", 2.24, 2.073, 22.103], ["W", 6.722, 2.074, 22.106], ["W", 2.24, 12.46, 22.39], ["W", 6.722, 12.461, 22.39], ["W", 4.48, 8.576, 22.633], ["W", 8.963, 8.576, 22.634], ["W", 2.241, 4.701, 22.862], ["W", 6.721, 4.7, 22.867], ["W", 8.964, 0.844, 23.116], ["W", 4.48, 0.844, 23.116], ["W", 4.481, 11.222, 23.38], ["W", 8.963, 11.221, 23.381], ["W", 6.722, 7.343, 23.623], ["W", 2.24, 7.341, 23.622], ["W", 8.963, 3.472, 23.859], ["W", 4.481, 3.472, 23.859], ["W", 4.481, 13.871, 24.116], ["W", 8.963, 13.872, 24.118], ["W", 6.722, 9.989, 24.371], ["W", 2.24, 9.989, 24.372], ["W", 8.963, 6.111, 24.612], ["W", 4.48, 6.111, 24.612], ["W", 2.24, 2.244, 24.856], ["W", 6.722, 2.243, 24.858], ["W", 6.722, 12.634, 25.112], ["W", 2.241, 12.634, 25.112], ["W", 8.963, 8.753, 25.365], ["W", 4.481, 8.752, 25.364], ["W", 2.241, 4.881, 25.604], ["W", 6.722, 4.883, 25.604], ["W", 4.481, 1.01, 25.855], ["W", 8.963, 1.01, 25.855], ["W", 8.962, 11.4, 26.105], ["W", 4.481, 11.4, 26.104]], "upper_crystal": {"fills_the_heights_above_A": 26.231, "vectors_A": [[4.4816, 0.0, 0.0], [-2.2408, 14.2604, 0.0], [2.2408, -3.8732, 0.249]], "atoms_A": [["W", 2.24, 15.096, 23.119]]}}, "notes_on_the_results": {"doubts": ["In the transmission's longer slab r²SCAN leaves a force of 0.17 eV/Å on a relaxed atom."]}, "run_times": ["r²SCAN relaxation between two leads, in our DFT code (279 atoms): 677 s on 32 vCPUs (AMD EPYC).", "r²SCAN transmission in our DFT code (415 atoms): 1,858 s on one H100.", "PBEsol transmission in our DFT code (415 atoms): 1,861 s on one H100.", "LAK transmission in our DFT code (415 atoms): 5,387 s on one H100.", "transmission in our DFT code, with no result as it ran out of memory: 187 s on one H100.", "PBEsol+SOC transmission in our DFT code, in which at least one calculation stopped for want of memory: 1,937 s on 32 vCPUs (Intel Xeon).", "PBEsol+SOC transmission in our DFT code (415 atoms): 12,058 s on one H100."]}